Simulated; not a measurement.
{"formula": "Sr6Os2ON6", "space_group": "R-3", "property": "Mössbauer parameters", "of": {"nucleus": "189Os"}, "method": {"name": "r²SCAN", "program": "dft", "known_error": "These runs use the DFT code's usual PAW data, as the ground state did."}, "notes": ["The parameters are for atoms at rest. Velocities are for the γ ray of 36.2 keV. The coupling is eQVzz, for the ground level's tabulated quadrupole moment Q of +860 mb (Stone, IAEA, INDC(NDS)-0833, 2021).", "The hyperfine field rests on the calculated magnetic order, leaves out its orbital and dipolar parts, which can be as large, and isn't given as a value. It has hardly been tested at this nucleus, and may be several times off.", "The isomer shift is against a source of ¹⁸⁹Ir, from the density at the nucleus by a straight line that is fitted to the measured shifts of 5 sites. So few sites, none of them in an alloy, make the known error itself unsure, and three of them are complex ions, which we calculated in salts of our own choice. We haven't compared this nucleus's calculated couplings with measured ones.", "Spin–orbit coupling is left out, which can move the gradients at and beside Os. In our tests it moved some heavy elements' by next to nothing, and Bi's in Bi₂Se₃ by over half.", "The gradients are those of the magnetic state, whose order, uneven filling of the orbitals or slight distortion can give a site a gradient or an asymmetry that the structure's symmetry forbids.", "The gradient at Os depends on how its open d shell is filled, which spin–orbit coupling, left out here, can change. In our tests on four salts of Fe with nearly degenerate d orbitals, the splittings were mostly 1.6 to 3 times too large.", "The remaining notes are on the crystal's structure and ground state.", "The magnetic orders were compared without spin–orbit coupling, which is strong on Os, and can change which is lowest.", "r²SCAN can give a metal moments that are too large, or that the real one lacks, and can choose the wrong order."], "caution": "The crystal's structure or ground state is in some doubt; see the notes after the results.", "values": {"sites": {"Os": {"isomer_shift_mm_per_s": -2.67, "quadrupole_coupling_mm_per_s": 24.14, "Vzz_1e21_V_per_m2": 33.9, "asymmetry": 0, "Vzz_axis": "along c", "contact_hyperfine_field_T": null}}}, "structure": {"cell": {"a": 7.672, "c": 16.29}, "sites": [["Sr", "18f", 0.0185, 0.4314, 0.7475], ["Os", "6c", 0, 0, 0.2493], ["O", "3a", 0, 0, 0], ["N", "18f", 0.0118, 0.2438, 0.2482]], "relaxed_in": "r²SCAN", "starting_structure": "a calculated one, made by putting other elements into a structure from the Materials Project or the Crystallography Open Database and relaxing it with the learned potential PET-OMat"}, "ground_state": {"method": "r²SCAN", "program": "dft", "energy_above_hull_meV_per_atom": 0, "magnetic_order": "antiferromagnetic", "kind_of_order_is_decided_in_this_method": false}, "notes_on_the_results": {"notes": ["At Os the calculation gives a contact hyperfine field of size 10.2 T.", "By Löwdin's projections in the DFT code, Os's d orbitals hold 6.32 electrons, and dxy + dx²−y² − (dxz + dyz)/2 − dz² is −0.75, with z along the axis of Vzz. These counts move charge from anions to cations, so they compare only between sites with like neighbours, and to about 0.03 electron. A positive imbalance makes Vzz more positive, but uneven p orbitals, which aren't counted, often outweigh it.", "The remaining notes are on the crystal's structure and ground state.", "The magnetic order is undecided, since the lowest states are too close to rank with confidence.", "The ground state's Fermi level lies below a gap of about 0.4 eV, with 2 holes between them for every 30 atoms."]}, "run_times": {"this_property": ["r²SCAN single point with electric field gradients (30 atoms, 196 k-points, spin-polarised): 50 s on 16 vCPUs (Intel Xeon).", "r²SCAN single point with electric field gradients on a coarser k-mesh as a check (30 atoms, 108 k-points, spin-polarised): 48 s on 16 vCPUs (Intel Xeon).", "r²SCAN single point (30 atoms, 196 k-points, spin-polarised): 70 s on 16 vCPUs (Intel Xeon).", "Together these used 45 vCPU-minutes."]}}